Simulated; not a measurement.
{"formula": "Sc2RhSi3", "space_group": "P6_3/mmc", "property": "optical response and colour of a metal", "method": {"name": "r²SCAN", "program": "dft", "known_error": "In our tests on 21 metals, its reflectance near 633 nm missed the measured one by 4 percentage points in the median, but by 19 to 28 in copper, TiN and AuAl₂, and in an earlier test by 38 in VN."}, "notes": ["The spectrum is that of independent particles, without local fields or spin–orbit coupling. The free electrons' damping isn't calculated, but taken as 0.1 eV. The transitions between bands are smeared by 0.1 eV, and their lifetimes, which would smooth peaks and dips, are left out.", "A reflectance is a flat surface's at normal incidence, and the colour is that of its mirror reflection in daylight. They and ε are means over polarisations. The film is free-standing and has that mean ε, and the sunlight is AM1.5G. The sphere is far smaller than the wavelength, and a value for a range is a mean over photon energy.", "The lowest plasmon is taken as the first energy at which ε₁ rises through zero with an ε₂ under 2, or under 5 if that zero is sharp. The strongest peak of energy loss can lie far higher. Over 8 eV ε₁ often grazes zero, so the plasmon can be many eV wide, and another zero could have counted. Its energy hasn't been tested against measurement."], "values": {"unscreened_plasma_energy_of_free_electrons_eV": 2.82, "least_unscreened_plasma_energy_over_polarisations_eV": 2.69, "polarisation_of_plasmon_and_onset": "along c", "lowest_plasmon_eV": 17.9, "interband_onset_eV": null, "reflectance_percent": {"450 nm": 50, "550 nm": 53, "633 nm": 55, "650 nm": 55}, "permittivity_at_633_nm": {"ε1": 3.2, "ε2": 26}, "interband_ε2": {"0.5 eV": 38, "0.75 eV": 25, "1 eV": 21, "1.25 eV": 24, "1.5 eV": 25, "2 eV": 24, "3 eV": 16, "5 eV": 11}, "colour_CIELAB": {"L*": 78, "a*": 1, "b*": 3, "C*": 3}, "sunlight_absorbed_by_an_opaque_piece_percent": 47, "daylight_through_a_10_nm_film_percent": 22, "width_of_hyperbolic_range_eV": 0.0, "absorption_of_a_small_sphere_in_water_um2_per_um3": {"400 to 700 nm": 13, "700 to 1350 nm": 4.5}, "mean_interband_ε2_from_800_to_2500_nm": 25}, "structure": {"cell": {"a": 7.966, "c": 7.317}, "sites": [["Sc", "2b", 0, 0, 0.25], ["Sc", "6h", 0.4871, 0.9742, 0.25], ["Rh", "4f", "1/3", "2/3", 0.5427], ["Si", "12k", 0.1673, 0.3346, 0.5042]], "relaxed_in": "r²SCAN", "starting_structure": "a guess, made by putting other elements into another crystal's structure, and relaxing or resizing it with learned potentials"}, "ground_state": {"method": "r²SCAN", "program": "dft", "energy_above_hull_meV_per_atom": 43, "magnetic_order": "none"}, "notes_on_the_results": {"notes": ["The free electrons' plasma energy is 2.82 eV (2.7 across c and 3.0 along c). The plasmon is given for light polarised along c, where the crystal conducts best. That polarisation's ε₁ first rises through zero at 1.05 eV, but with an ε₂ of 18 that is too damped to count as a plasmon. The lowest zero that is sharp, or has little loss, is the plasmon at 17.90 eV.", "Up to 8 eV, the mean ε₂ of the transitions between bands has a local peak of 28 at 1.8 eV. For light polarised along c, the ε₂ of the transitions between bands is already over 1 at 0.3 eV, the lowest energy that is looked at, so no onset is given. A clear window, in which it stays under 1 just above the plasmon, is looked for only where the plasmon lies under 5 eV.", "At 633 nm, by axis, ε is 1.3 + 30i across c and 7.2 + 17i along c. Depending on the polarisation, it reflects 59% across c and 47% along c, a contrast of 13 points by the unrounded values.", "The absorption of a small sphere of it in water has no strong, clear peak between 0.5 and 5 eV, but rises to 46 μm² per μm³ by 5 eV. The sphere's plasmon needs ε₁ near −3.5 and a small ε₂.", "From 3.14 eV to 3.96 eV, ε₁ is negative for one polarisation and positive for another, and that is the widest of several such stretches. But to count as hyperbolic it has to be larger in size than ε₂ in both, and no such range is 0.05 eV wide. Within that stretch it comes nearest at 3.56 eV, where ε is −0.62 + 14i across c and 1.8 + 8.5i along c."]}, "run_times": {"this_property": ["r²SCAN single point with independent-particle optics (24 atoms, 6×6×6 k-mesh, 283 bands, k·p interpolation between the k-points): 61 s on 16 vCPUs (AMD EPYC)."]}}